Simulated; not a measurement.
{"formula": "La2Ir2In", "space_group": "C2/c", "property": "plasma frequency and Fermi velocity", "method": {"name": "r²SCAN", "program": "The DFT code and BoltzTraP2 26.3.1", "known_error": "In our tests on 28 metals, its plasma frequencies missed the measured ones by 13% in the median and were mostly too high, most of all in the magnets Fe and FeSn, at 1.7 and 2.6 times the measured."}, "notes": ["BoltzTraP2 interpolated the bands from 1842 irreducible k-points. The sums over the Fermi surface are at 300 K, without spin–orbit coupling. The plasma frequency is Drude's, unscreened. All electrons are taken to have one mean free path λ, which isn't calculated. Correlations that make electrons heavier are left out."], "values": {"plasma_frequency_eV": 2.26, "rms_fermi_velocity_1e5_m_per_s": 2.84, "resistivity_times_mean_free_path_1e-16_ohm_m2": 30.3, "lowest_plasma_frequency_eV": 2.09, "highest_plasma_frequency_eV": 2.52, "resistivity_times_mean_free_path_along_best_axis_1e-16_ohm_m2": 26.4, "resistivity_times_mean_free_path_along_worst_axis_1e-16_ohm_m2": 34.4}, "structure": {"cell": {"a": 10.3, "b": 5.786, "c": 8.265, "beta": 104.47}, "sites": [["La", "8f", 0.1439, 0.1671, 0.1471], ["Ir", "8f", 0.1421, 0.3598, 0.4999], ["In", "4e", 0, 0.6548, 0.25]], "relaxed_in": "r²SCAN", "starting_structure": "a calculated one from the Alexandria database"}, "ground_state": {"method": "r²SCAN", "program": "dft", "energy_above_hull_meV_per_atom": 0, "magnetic_order": "none"}, "notes_on_the_results": {"notes": ["The plasma frequency is 2.52 eV at 6° from [10−1], 2.15 at 19° from [101] and 2.09 along b, with a root mean square of 2.26. On their own k-mesh, these sums have 0.58 states per eV and atom at the Fermi level.", "The resistivity times λ is 26.4 × 10⁻¹⁶ Ω m² at 2° from [10−1], 31.3 at 11° from [101] and 34.4 along b, with a harmonic mean of 30.3."]}, "run_times": {"this_property": ["r²SCAN single point with band energies, 8 runs (10 atoms, 200 k-points): from 17 s (bands at 93 k-points) to 42 s (bands at 921 k-points) on 16 vCPUs (AMD EPYC), summing to 4.3 min.", "BoltzTraP2, band interpolation and Boltzmann transport, 4 runs (10 atoms, 6 bands): from 3 s (93 irreducible k-points) to 17 s (1,842 irreducible k-points) on 4 vCPUs (AMD EPYC), summing to 27 s.", "Together these used 71 vCPU-minutes."]}}